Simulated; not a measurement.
{"material": "amorphous SiO₂/largely crystalline HfO₂ with an oxide layer of 50% Ba and 50% Tl", "family": "dipole layers between amorphous silica and largely crystalline hafnia", "design": {"dopant": "Tl", "codopant": "Ba", "share": 50}, "added_cations_1e14_per_cm2": {"Ba": 3.63, "Tl": 3.63}, "method": "Learned potentials made this structure. NEP89 quenched the two films, and PET-MAD relaxed them, and then, with every mass set to 25 u, melted the middle of the stack at 5000 K, held it at 3200 K for 4.5 ps, cooled it to 1400 K in 9 ps and then to 100 K, and relaxed it. r²SCAN at 500 eV (PAW, Γ point, dipole correction) then relaxed it for up to 12 steps, towards 0.12 eV/Å. Atoms tagged 0 stayed where the potentials put them, and those tagged 2 moved as one body. The undoped stacks' and crystalline oxides' values were calculated beforehand in the DFT code, with the same PAW files. A threshold shift is the vacuum step of a blank, which is the same stack with a layer of HfO₂, less this stack's.", "check_against_measurements": "This method missed its check: for six elements, differences between mean shifts were 0.32 V off, where 0.25 was allowed and predicting no change gives 0.44. That supports a large change's direction, and not its size. The other quantities are unchecked. No measured shift was compared for Ba. No measured shift was compared for Tl.", "limits": "There is no silicon channel, gate metal or fixed charge, and the layer was put at the interface by hand. The potentials have no explicit long-range electrostatics. PET-MAD's energies favour large dipoles more than r²SCAN's do, so it probably exaggerates differences between layers. The slab's free faces can set its gap. The melt's height is fixed by an assumed volume for each oxide, which the added thickness mostly repeats.", "note": "This is one small glass. Its step scatters from glass to glass by 0.6 to 1.2 V, depending on the layer, so only the mean of many is a prediction. A state's shares are as the DFT code divides it among the atoms, and another division would give other shares.", "zero_of_the_shifts": "The blank only adds HfO₂ to HfO₂, which should shift nothing, yet its vacuum step lies 0.26 ± 0.05 V from that of the stack with no layer, for an unknown cause. So the zero of these shifts is unsure by about that much, and those from the blank were mostly more negative than the measured ones.", "threshold_shift_of_all_cells_V": {"mean": -1.198, "standard_error": 0.087, "cells": 123, "mean_from_the_stack_with_no_layer": -0.944}, "r2SCAN": {"vacuum_step_hafnia_less_silica_eV": 1.125, "slab_gap_eV": 2.897, "highest_filled_state_shares": {"Si": 0.0, "O": 0.94, "Hf": 0.05, "Tl": 0.01, "Ba": 0.01}, "lowest_empty_state_shares": {"Si": 0.09, "O": 0.44, "Hf": 0.0, "Tl": 0.47, "Ba": 0.0}, "threshold_shift_V": -3.147, "largest_force_left_eV_per_angstrom": 0.304, "dopants": {"Ba": {"effective_coordination_number": 4.69, "oxygen_bond_angstrom": 2.67, "share_of_its_oxygens_on_Si": 0.47, "share_of_its_oxygens_on_Hf": 0.65}, "Tl": {"effective_coordination_number": 4.92, "oxygen_bond_angstrom": 2.661, "share_of_its_oxygens_on_Si": 0.7, "share_of_its_oxygens_on_Hf": 0.43}}, "Si_O_Si_bridges": 45, "oxygens_on_one_Si": 7, "O_O_bonds": 0}, "structure_from_the_learned_potentials": {"cell_angstrom": [10.5, 10.5, 29.0], "elements": "Si O Si O Si O Si Si O O O Si O Si O O O Si O O O O Si O Si O O O O Si O O O O O O Si Si Si Si Si O O O O O Si O O O O O O O O O Si O O O Si Si O O O Si O Si O O Si Si O O Hf Hf O O Hf O Hf O O O O Hf Hf O Hf O Hf O O Hf O O O O O Hf O Hf O O O O Hf O O O O Hf O O Hf O O Hf Hf O O Hf O Hf Hf O Hf O O O Hf O O O Hf O O O O O O Hf Hf O Tl O Ba O Ba Ba Tl Ba Tl O O O O Tl", "tags": "01010000111111011111110110011001001011101000011110000010000101001101001012122112212112211222111221112121111122121111221112221212122122122212122211111111111111", "positions_angstrom": [[3.743, 9.258, 7.126], [5.566, 3.196, 10.837], [0.996, 9.025, 6.285], [3.708, 1.369, 10.611], [5.669, 6.847, 7.292], [3.729, 0.395, 7.34], [1.188, 6.043, 5.965], [9.689, 3.949, 5.734], [6.801, 9.83, 11.675], [0.411, 9.733, 14.042], [9.843, 1.447, 13.075], [8.726, 0.985, 9.183], [1.428, 7.588, 10.197], [1.331, 3.907, 10.774], [6.398, 7.084, 8.718], [9.133, 7.904, 14.484], [6.067, 4.954, 12.762], [9.407, 2.545, 11.929], [0.326, 4.544, 9.661], [7.94, 3.249, 12.251], [0.101, 3.626, 11.982], [1.914, 0.83, 12.518], [3.985, 4.706, 6.087], [9.38, 9.203, 12.072], [0.751, 0.795, 13.688], [5.349, 4.508, 5.161], [6.988, 3.467, 6.995], [9.034, 1.873, 10.472], [1.252, 2.235, 10.388], [10.188, 5.199, 8.4], [9.614, 4.097, 7.361], [8.66, 9.914, 9.646], [8.946, 6.193, 8.684], [3.477, 3.138, 6.325], [1.752, 5.307, 11.668], [4.702, 2.614, 8.407], [6.728, 4.076, 11.543], [10.087, 8.483, 13.34], [4.215, 2.815, 9.978], [4.295, 1.884, 7.022], [5.988, 4.974, 14.395], [2.595, 9.152, 5.977], [4.532, 5.652, 7.337], [8.241, 4.316, 5.029], [0.747, 9.041, 7.896], [3.02, 3.88, 10.199], [1.773, 6.942, 11.678], [7.923, 7.616, 10.697], [0.582, 7.33, 12.756], [8.18, 1.117, 5.99], [0.695, 7.567, 5.618], [9.844, 1.242, 8.0], [0.072, 10.287, 5.797], [0.232, 5.026, 5.148], [1.717, 10.17, 10.107], [2.716, 5.594, 5.562], [6.854, 4.629, 5.843], [5.634, 1.477, 6.21], [7.288, 1.22, 8.401], [5.008, 6.205, 14.845], [9.772, 1.103, 6.348], [8.112, 9.217, 11.074], [5.046, 8.304, 6.79], [3.22, 8.6, 8.519], [7.266, 5.09, 10.389], [7.63, 6.459, 9.642], [6.85, 6.189, 6.353], [1.759, 8.834, 9.219], [0.929, 5.877, 7.576], [10.278, 2.436, 5.55], [2.132, 1.013, 10.907], [7.044, 1.832, 6.905], [3.922, 1.511, 16.448], [3.048, 3.13, 21.959], [1.983, 1.105, 17.018], [1.799, 6.622, 23.545], [5.902, 4.876, 23.969], [2.002, 0.904, 19.32], [0.165, 10.043, 19.479], [0.653, 4.872, 23.971], [1.8, 3.124, 23.545], [8.152, 6.748, 17.497], [8.297, 3.123, 21.959], [0.453, 10.298, 17.46], [7.034, 1.653, 20.055], [9.711, 8.372, 22.441], [7.049, 3.124, 23.546], [1.706, 2.872, 17.849], [2.865, 2.979, 19.599], [0.655, 8.372, 23.965], [4.462, 8.376, 22.441], [5.576, 10.126, 22.155], [2.036, 4.819, 19.797], [5.503, 6.646, 19.844], [7.312, 5.34, 15.223], [0.654, 1.374, 23.968], [8.296, 6.627, 21.958], [4.542, 3.169, 18.448], [9.844, 8.254, 20.37], [4.965, 10.118, 16.467], [3.096, 4.878, 23.917], [8.669, 6.748, 19.486], [0.325, 6.62, 22.155], [3.199, 9.842, 17.545], [9.869, 5.286, 20.352], [9.996, 1.188, 20.359], [3.558, 10.036, 19.634], [7.054, 7.988, 19.893], [0.327, 3.124, 22.155], [3.046, 10.123, 21.957], [4.409, 8.285, 20.378], [9.712, 4.872, 22.442], [1.833, 8.632, 19.658], [0.138, 6.715, 18.417], [7.131, 10.179, 19.898], [5.487, 10.121, 18.704], [8.346, 1.378, 23.917], [1.798, 10.122, 23.542], [6.428, 6.778, 16.544], [4.352, 9.844, 14.655], [6.48, 0.992, 16.218], [9.712, 1.375, 22.441], [5.904, 1.374, 23.97], [7.048, 6.625, 23.544], [6.17, 3.408, 19.748], [3.096, 8.374, 23.916], [1.159, 6.551, 20.081], [3.096, 1.376, 23.91], [7.038, 3.359, 17.891], [8.343, 4.875, 23.914], [4.462, 4.876, 22.442], [7.139, 5.276, 19.772], [8.347, 8.375, 23.917], [8.296, 10.126, 21.96], [5.579, 2.67, 16.715], [5.576, 3.125, 22.156], [3.047, 6.625, 21.958], [5.905, 8.377, 23.968], [4.225, 1.439, 20.377], [0.323, 10.123, 22.155], [4.676, 4.807, 20.391], [4.464, 1.374, 22.439], [7.05, 10.125, 23.546], [5.575, 6.626, 22.154], [9.7, 5.836, 15.726], [5.273, 3.632, 14.951], [9.584, 3.149, 18.938], [8.654, 10.014, 18.721], [8.698, 9.97, 16.139], [5.361, 8.222, 13.061], [8.399, 8.644, 7.271], [2.634, 5.258, 14.192], [5.065, 1.244, 13.278], [1.221, 1.45, 15.084], [3.139, 7.288, 12.41], [5.074, 6.555, 17.92], [6.37, 8.639, 16.074], [1.801, 7.941, 16.93]]}, "structure_after_r2SCAN": {"cell_angstrom": [10.5, 10.5, 29.0], "elements": "Si O Si O Si O Si Si O O O Si O Si O O O Si O O O O Si O Si O O O O Si O O O O O O Si Si Si Si Si O O O O O Si O O O O O O O O O Si O O O Si Si O O O Si O Si O O Si Si O O Hf Hf O O Hf O Hf O O O O Hf Hf O Hf O Hf O O Hf O O O O O Hf O Hf O O O O Hf O O O O Hf O O Hf O O Hf Hf O O Hf O Hf Hf O Hf O O O Hf O O O Hf O O O O O O Hf Hf O Tl O Ba O Ba Ba Tl Ba Tl O O O O Tl", "tags": "01010000111111011111110110011001001011101000011110000010000101001101001012122112212112211222111221112121111122121111221112221212122122122212122211111111111111", "positions_angstrom": [[3.743, 9.258, 7.126], [5.597, 3.114, 10.812], [0.996, 9.025, 6.285], [3.679, 1.311, 10.515], [5.669, 6.847, 7.292], [3.729, 0.395, 7.34], [1.188, 6.043, 5.965], [9.689, 3.949, 5.734], [7.084, 9.923, 11.621], [0.453, 9.82, 13.975], [9.688, 1.411, 13.064], [8.725, 0.938, 9.161], [1.315, 7.538, 10.116], [1.352, 3.896, 10.737], [6.398, 7.084, 8.718], [9.089, 8.051, 14.262], [6.092, 5.077, 12.539], [9.371, 2.512, 11.891], [0.312, 4.575, 9.674], [7.964, 3.304, 12.162], [0.177, 3.448, 11.925], [1.736, 0.864, 12.296], [3.985, 4.706, 6.087], [9.682, 9.144, 11.811], [0.683, 0.874, 13.544], [5.349, 4.508, 5.161], [6.988, 3.467, 6.995], [9.04, 1.795, 10.456], [1.278, 2.273, 10.124], [10.188, 5.199, 8.4], [9.614, 4.097, 7.361], [8.719, 9.836, 9.504], [8.946, 6.193, 8.684], [3.477, 3.138, 6.325], [1.692, 5.302, 11.66], [4.702, 2.614, 8.407], [6.728, 4.074, 11.447], [10.202, 8.539, 13.232], [4.23, 2.779, 9.99], [4.295, 1.884, 7.022], [5.94, 5.376, 14.122], [2.595, 9.152, 5.977], [4.532, 5.652, 7.337], [8.241, 4.316, 5.029], [0.747, 9.041, 7.896], [3.057, 3.86, 10.264], [1.809, 6.927, 11.582], [7.962, 7.577, 10.689], [0.79, 7.384, 12.824], [8.18, 1.117, 5.99], [0.695, 7.567, 5.618], [9.844, 1.242, 8.0], [0.072, 10.287, 5.797], [0.232, 5.026, 5.148], [1.684, 10.147, 10.021], [2.716, 5.594, 5.562], [6.854, 4.629, 5.843], [5.634, 1.477, 6.21], [7.288, 1.22, 8.401], [5.054, 6.716, 14.398], [9.772, 1.103, 6.348], [8.288, 9.172, 11.0], [5.046, 8.304, 6.79], [3.22, 8.6, 8.519], [7.261, 5.012, 10.23], [7.629, 6.44, 9.634], [6.85, 6.189, 6.353], [1.74, 8.786, 9.2], [0.929, 5.877, 7.576], [10.278, 2.436, 5.55], [2.072, 1.034, 10.718], [7.044, 1.832, 6.905], [3.903, 2.0, 16.185], [2.921, 3.643, 21.552], [1.952, 1.549, 16.767], [1.672, 7.135, 23.138], [5.776, 5.39, 23.562], [1.852, 1.391, 18.932], [0.031, 10.55, 19.1], [0.526, 5.386, 23.564], [1.673, 3.638, 23.138], [8.047, 7.258, 17.117], [8.171, 3.637, 21.552], [0.355, 10.768, 17.085], [6.885, 2.1, 19.754], [9.584, 8.886, 22.034], [6.923, 3.638, 23.139], [1.761, 3.405, 17.461], [2.872, 3.603, 19.23], [0.528, 8.886, 23.558], [4.335, 8.89, 22.034], [5.45, 10.639, 21.748], [1.916, 5.368, 19.392], [5.379, 7.142, 19.442], [7.248, 5.651, 14.999], [0.528, 1.888, 23.561], [8.17, 7.141, 21.552], [4.581, 3.686, 18.102], [9.721, 8.753, 19.971], [4.918, 10.593, 16.225], [2.969, 5.391, 23.51], [8.543, 7.258, 19.103], [0.198, 7.134, 21.748], [3.101, 10.305, 17.227], [9.755, 5.81, 19.95], [9.837, 1.697, 19.95], [3.426, 10.536, 19.304], [6.919, 8.481, 19.497], [0.201, 3.638, 21.748], [2.919, 10.637, 21.55], [4.279, 8.766, 19.965], [9.585, 5.386, 22.035], [1.702, 9.141, 19.298], [0.018, 7.239, 18.014], [7.043, 10.661, 19.549], [5.376, 10.609, 18.35], [8.22, 1.891, 23.51], [1.672, 10.636, 23.135], [6.359, 7.251, 16.135], [4.071, 10.357, 14.452], [6.444, 1.43, 15.895], [9.586, 1.888, 22.034], [5.777, 1.888, 23.564], [6.921, 7.139, 23.137], [6.167, 3.911, 19.449], [2.97, 8.888, 23.509], [1.035, 7.105, 19.696], [2.969, 1.89, 23.503], [7.105, 3.781, 17.622], [8.217, 5.389, 23.507], [4.335, 5.389, 22.035], [7.024, 5.805, 19.417], [8.22, 8.888, 23.51], [8.169, 10.64, 21.553], [5.632, 3.133, 16.464], [5.449, 3.638, 21.75], [2.92, 7.138, 21.552], [5.778, 8.891, 23.561], [4.087, 1.956, 19.976], [0.196, 10.637, 21.748], [4.533, 5.275, 19.972], [4.337, 1.888, 22.032], [6.923, 10.638, 23.139], [5.449, 7.14, 21.747], [9.661, 6.116, 15.622], [5.081, 4.192, 14.833], [9.682, 3.701, 18.548], [8.53, 10.49, 18.326], [8.596, 10.332, 15.76], [5.122, 8.867, 12.794], [8.414, 8.597, 7.238], [2.647, 5.583, 14.287], [3.927, 1.992, 13.562], [1.26, 1.718, 14.777], [3.255, 7.352, 12.033], [5.001, 7.029, 17.498], [6.229, 9.117, 15.655], [1.641, 8.491, 16.519]]}, "run_times": ["melt and quench of 2 cells with the learned potential PET-MAD, 64 runs (158 atoms): 1,939 to 5,186 s each on 4 vCPUs (AMD EPYC, Intel Xeon).", "r²SCAN relaxation, 123 runs (158 atoms): 122 to 1,612 s each on 16 vCPUs (AMD EPYC, Intel Xeon).", "HSE06 single point, 4 runs (158 atoms): 371 to 1,193 s each on 16 vCPUs (AMD EPYC, Intel Xeon)."]}